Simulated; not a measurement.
{"formula": "K2Sc2ZrS6", "space_group": "C2/m", "property": "electric field gradients and quadrupole couplings", "method": {"name": "r²SCAN+rVV10", "program": "dft", "known_error": "In our tests on 74 crystals, 83 quadrupole couplings of various elements lay typically 10% from the measured ones, and within 25% four times in five, though small ones can be far off."}, "notes": ["The gradients are for atoms at rest. Vzz is the tensor's principal value of largest size. A coupling is the size of eQVzz/h, for the isotope's tabulated quadrupole moment Q (Stone, IAEA, INDC(NDS)-0833, 2021). A site's number counts its element's sites in the structure's order.", "The remaining notes are on the crystal's structure and ground state.", "The gap in r²SCAN+rVV10 is typically 20 to 30% too narrow, by our tests."], "caution": "Some of these results are doubtful; see the notes after them.", "values": {"sites": {"K": {"Vzz_1e21_V_per_m2": -2.27, "asymmetry": 0.02, "isotope": "39K", "quadrupole_coupling_size_MHz": 3.32, "highest_NQR_line_MHz": 1.66}, "Sc": {"Vzz_1e21_V_per_m2": 0.139, "asymmetry": 0.6, "Vzz_axis": "at 21° to its shortest bond (to S)", "isotope": "45Sc", "quadrupole_coupling_size_MHz": 0.74, "highest_NQR_line_MHz": 0.152}, "Zr": {"Vzz_1e21_V_per_m2": 0.67, "asymmetry": 0.93, "isotope": "91Zr", "quadrupole_coupling_size_MHz": 2.84, "highest_NQR_line_MHz": 0.758}, "S1": {"Vzz_1e21_V_per_m2": -0.28, "asymmetry": 0.43, "isotope": "33S", "quadrupole_coupling_size_MHz": 0.472, "highest_NQR_line_MHz": 0.243}, "S2": {"Vzz_1e21_V_per_m2": -0.3, "asymmetry": 0.28, "isotope": "33S", "quadrupole_coupling_size_MHz": 0.498, "highest_NQR_line_MHz": 0.252}}}, "structure": {"cell": {"a": 6.477, "b": 11.212, "c": 7.714, "beta": 106.37}, "sites": [["K", "4g", 0, 0.1674, 0], ["Sc", "4h", 0, 0.3332, 0.5], ["Zr", "2c", 0, 0, 0.5], ["S", "4i", 0.2674, 0, 0.308], ["S", "8j", 0.2305, 0.1653, 0.6923]], "relaxed_in": "r²SCAN+rVV10", "starting_structure": "a calculated one from the Alexandria database"}, "ground_state": {"method": "r²SCAN+rVV10", "program": "dft", "energy_above_hull_meV_per_atom": 0, "magnetic_order": "none"}, "notes_on_the_results": {"notes": ["Where the asymmetry is near 1, Vzz's sign and axis say little."]}, "run_times": {"this_property": ["r²SCAN+rVV10 single point with electric field gradients (11 atoms, 180 k-points): 11 s on 16 vCPUs (Intel Xeon)."]}}